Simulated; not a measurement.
{"formula": "Zr2Rh2Al", "space_group": "Immm", "property": "relaxed structure and formation energy", "method": {"name": "r²SCAN", "program": "dft", "known_error": "On alloys and other crystals with few anions or none in our tests, it missed measured formation enthalpies by 0.05 eV per atom and volumes by 1.5% on average. Its competing phases and elements may have used any of our builds. Put on one zero, their energies agreed within 0.13 meV per atom in nine of ten, but about one magnetic run in fifty ended in another state."}, "notes": ["A learned potential took the relaxation's first steps, and DFT finished it. No distortion of lower symmetry was looked for, except any that an order of spins or orbitals brings, so the crystal may be unstable against one.", "The hull is built from a list of measured and predicted phases of these elements, in the same method. Most of those were relaxed by a learned potential and then loosely by DFT, which in a few left the potential's cell as it was.", "In our tests the cohesive energies of 22 transition metals missed by 0.4 eV per atom on average, and a compound carries its elements' errors in proportion.", "The states at the Fermi level are averaged over about 0.1 eV.", "The formation energy is relative to ω-Zr (lower in r²SCAN than its usual form), fcc Rh and fcc Al.", "Our list of phases has no other structure of this formula, so none was compared."], "structure": {"cell": {"a": 4.172, "b": 5.533, "c": 7.709}, "sites": [["Zr", "4i", 0, 0, 0.2999], ["Rh", "4g", 0, 0.2607, 0], ["Al", "2b", 0, 0.5, 0.5]], "relaxed_in": "r²SCAN", "before_relaxation": {"source": "a calculated one from the Alexandria database", "space_group": "Immm", "cell": {"a": 4.136, "b": 5.568, "c": 7.866}, "sites": [["Zr", "4i", 0, 0, 0.2991], ["Rh", "4g", 0, 0.2613, 0], ["Al", "2b", 0, 0.5, 0.5]]}}, "values": {"formation_energy_eV_per_atom": -0.852, "energy_above_hull_meV_per_atom": 47, "cohesive_energy_eV_per_atom": 6.02, "band_gap_eV": 0.0, "states_at_fermi_level_per_eV_per_atom": 0.77, "unenhanced_sommerfeld_coefficient_mJ_per_K2_per_mol_of_atoms": 1.81, "density_g_per_cm3": 7.75, "volume_Å3_per_atom": 17.8, "magnetic_order": "none", "dimensions_of_bonding": 3, "is_polar": false, "nearest_neighbours_Å": {"Rh–Al": 2.54, "Zr–Rh": 2.72}, "neighbours": {"Zr": "6 Rh (2 at 2.72 and 4 at 2.91 Å), 5 Zr (1 at 3.09 and 4 at 3.55 Å) and 4 Al (2 at 3.11 and 2 at 3.17 Å)", "Rh": "2 Al at 2.54 Å, 2 Rh at 2.65 and 2.88 Å and 6 Zr (2 at 2.72 and 4 at 2.91 Å)", "Al": "4 Rh at 2.54 Å and 8 Zr (4 at 3.11 and 4 at 3.17 Å) [distorted icosahedron]"}, "lowest_mixture_of_other_formulas": [{"formula": "ZrRhAl", "space_group": "P-62m", "share_of_atoms": 0.6, "formation_energy_eV_per_atom": -0.918, "structure_is_by_analogy": true}, {"formula": "ZrRh", "space_group": "Pnma", "share_of_atoms": 0.4, "formation_energy_eV_per_atom": -0.871, "structure_is_from": "the Materials Project"}], "energy_above_that_mixture_meV_per_atom": 47}, "notes_on_the_results": {"notes": ["No lower state came from starting with parallel or opposed spins."]}, "run_times": {"relaxation_and_ground_state": ["The learned potential PET-MAD, first guess at the structure, which DFT may not use (5 atoms): 11 s on 4 vCPUs (AMD EPYC).", "r²SCAN single point, 9 runs: from 6 s (5 atoms, 432 k-points, light settings) to 22 s (10 atoms, 216 k-points, spin-polarised, light settings) on 4 vCPUs (AMD EPYC), summing to 1.9 min.", "r²SCAN single point, 2 runs (10 atoms, 216 k-points, spin-polarised, light settings): 9 to 11 s each on 16 vCPUs (AMD EPYC).", "r²SCAN relaxation (5 atoms, 576 k-points, 7 steps): 17 s on 4 vCPUs (AMD EPYC).", "r²SCAN relaxation (5 atoms, 1,152 k-points, 5 steps): 10 s on 16 vCPUs (AMD EPYC).", "r²SCAN single point with band energies (5 atoms, 576 k-points, bands at 356 k-points): 15 s on 4 vCPUs (AMD EPYC).", "Together these used 18 vCPU-minutes."]}}